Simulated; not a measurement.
{"formula": "NH4Ti(C2O4)2·2H2O", "space_group": "P6_422", "property": "a calculation that gave no result", "of": {"calculation": "magnetocrystalline anisotropy", "settings": {"functional": "r2SCAN", "self-consistent": false}}, "method": {"name": "magnetocrystalline anisotropy, for the crystal as relaxed in r²SCAN+U+rVV10 (U = 1.4 eV on Ti)", "program": "dft"}, "notes": ["The remaining notes are on the crystal's structure and ground state.", "r²SCAN+U+rVV10 can choose the wrong magnetic order, or give one to a crystal that really has none.", "A U can give moments to a compound with one d electron that really has none, as it does the metal SrVO₃, and VO₂, whose ions really pair."], "structure": {"cell": {"a": 8.891, "c": 10.885}, "sites": [["N", "3a", 0, 0, 0], ["H", "12k", 0.0261, 0.105, 0.721], ["H", "12k", 0.101, 0.3639, 0.8203], ["Ti", "3c", 0.5, 0, 0], ["C", "6j", 0.211, 0.422, 0.5], ["C", "6j", 0.3091, 0.6182, 0.5], ["O", "6h", 0.2494, 0, 0.5], ["O", "12k", 0.0753, 0.3487, 0.4369], ["O", "12k", 0.2386, 0.5498, 0.2244]], "relaxed_in": "r²SCAN+U+rVV10 (U = 1.4 eV on Ti)", "starting_structure": "a measured one from the Crystallography Open Database"}, "ground_state": {"method": "r²SCAN+U+rVV10", "program": "dft", "energy_above_hull_meV_per_atom": 64, "magnetic_order": "antiferromagnetic"}, "notes_on_the_results": {"notes": ["The anisotropy is not settled, since the spins' response to spin–orbit coupling could not be solved in second variation. Self-consistent runs, which don't need that response, weren't made."]}, "run_times": {"this_calculation": ["r²SCAN single point with force-theorem magnetic anisotropy, stopped by an error (144 atoms, 18 k-points, spin-polarised): 17 min on 16 vCPUs (AMD EPYC).", "r²SCAN single point (144 atoms, 18 k-points, spin-polarised): 3.0 min on 16 vCPUs (AMD EPYC).", "pymatgen, Ewald sums of magnetic dipoles: 1 s on 4 vCPUs (Intel Xeon).", "Together these used 5.4 vCPU-hours."]}}